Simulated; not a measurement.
{"formula": "BaMg2Sb2", "space_group": "Pnma", "property": "Mössbauer parameters", "of": {"nucleus": "121Sb"}, "method": {"name": "r²SCAN+rVV10", "program": "dft", "known_error": "In our tests its isomer shifts missed 16 measured ones by 0.5 mm/s on average, and its quadrupole couplings missed 83 measured ones of various elements, three of them Sb's, by 10% in the median."}, "notes": ["The parameters are for atoms at rest. Velocities are for the γ ray of 37.13 keV. The coupling is eQVzz, for the ground level's tabulated quadrupole moment Q of −543 mb (Stone, IAEA, INDC(NDS)-0833, 2021). A site's number counts its element's sites in the structure's order.", "The isomer shift is against InSb, from the density at the nucleus by a straight line that is fitted to the measured shifts of 16 sites. In our tests that line put InSb itself at +0.47 mm/s, and not at zero. How well it ranks similar crystals hasn't been tested.", "Spin–orbit coupling is left out, which can move the gradients at and beside Sb. In our tests it moved some heavy elements' by next to nothing, and Bi's in Bi₂Se₃ by over half.", "Where the asymmetry is near 1, the signs and Vzz's axis say little.", "The remaining notes are on the crystal's structure and ground state.", "Without spin–orbit coupling, a narrow gap in r²SCAN+rVV10 of a compound of Sb, Te, Hg or Tl can be too wide as well as too narrow.", "With spin–orbit coupling a gap in r²SCAN+rVV10 is usually too narrow, so it needn't be nearer the real one than the gap without."], "structure": {"cell": {"a": 11.249, "b": 4.649, "c": 11.995}, "sites": [["Ba", "4c", 0.248, 0.25, 0.1843], ["Mg", "4c", 0.4125, 0.25, 0.4516], ["Mg", "4c", 0.4524, 0.25, 0.8992], ["Sb", "4c", 0.0162, 0.25, 0.8295], ["Sb", "4c", 0.1654, 0.25, 0.4716]], "relaxed_in": "r²SCAN+rVV10", "starting_structure": "a guess, made by putting other elements into another crystal's structure, and relaxing or resizing it with learned potentials"}, "values": {"sites": {"Sb1": {"isomer_shift_mm_per_s": 1.42, "quadrupole_coupling_mm_per_s": 2.09, "Vzz_1e21_V_per_m2": -4.77, "asymmetry": 0.9, "Vzz_axis": "along a"}, "Sb2": {"isomer_shift_mm_per_s": 1.6, "quadrupole_coupling_mm_per_s": -1.4, "Vzz_1e21_V_per_m2": 3.2, "asymmetry": 0.26, "Vzz_axis": "along a (towards a neighbouring Mg)"}}, "mean_isomer_shift_mm_per_s": 1.51}, "ground_state": {"method": "r²SCAN+rVV10", "program": "dft", "energy_above_hull_meV_per_atom": 40, "magnetic_order": "none"}, "notes_on_the_results": {"notes": ["By Löwdin's projections, Sb1's valence shell holds 1.70 s and 4.62 p electrons, of which the p orbital along the axis of Vzz holds 1.53 electrons, and the two across it 1.54 each on average; Sb2's valence shell holds 1.67 s and 4.66 p electrons, of which the p orbital along the axis of Vzz holds 1.58 electrons, and the two across it 1.54 each on average. These counts move charge from anions to cations, so they compare only between sites with like neighbours, and to about 0.03 electron. In our tests an imbalance of under 0.2 electron followed the gradient poorly. In a few test crystals an s electron was worth about −19 mm/s of shift, and a p electron +1.", "The remaining notes are on the crystal's structure and ground state.", "The crystal lies 40 meV per atom above another structure of this formula, a measured one (COD 7221202) in space group P-3m1."]}, "run_times": {"this_property": ["r²SCAN+rVV10 single point with electric field gradients (20 atoms, 72 k-points): 17 s on 16 vCPUs (Intel Xeon).", "r²SCAN+rVV10 single point (20 atoms, 72 k-points): 26 s on 16 vCPUs (Intel Xeon).", "Together these used 11 vCPU-minutes."]}}